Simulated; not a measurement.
{"formula": "ZnGa2S4", "space_group": "I-4", "property": "point defect", "of": {"defect": "Li on Zn's site"}, "method": {"name": "HSE06 supercell at one k-point, with the atoms held where r²SCAN left them after a search in PBEsol, and corrected for its size", "program": "VASP 6.6.1, with our DFT code for the band gap and the permittivities, and pydefect 0.10.1 for the correction", "known_error": "Only two deep acceptors' levels were checked, which were 0.06 and 0.13 eV deeper than measured; it binds localised holes less deeply than our study in r²SCAN, by up to 2 eV in the widest gaps."}, "notes": ["Charges from +3 to −1 were calculated, in a supercell of 56 atoms whose images lie 10.6 Å apart. There, at one mean-value k-point, away from Γ, VASP relaxed 19 defect structures with PBEsol, and then, with r²SCAN, the best at each charge that the defect held. A relaxation stops, often at its first step in the second functional, once it is predicted to gain under 4 meV more in the first or 8 meV in the second, and that gain is counted. One that runs out of steps may have up to 50 meV left. The size correction (after Kumagai and Oba) uses a static permittivity of 8.4 to 8.9 by axis.", "Only the nearest neighbours are listed, so longer bonds may be left out.", "The remaining notes are on the crystal's structure and ground state.", "The gap in r²SCAN is typically 20 to 30% too narrow, by our tests."], "caution": "Some of these results are doubtful; see the notes after them.", "values": {"host_band_gap_eV": 3.54, "stable_charges": [0, -1], "further_charges_may_be_stable": true, "transition_levels": [{"charges": "0/-1", "above_valence_band_eV": null, "below_conduction_band_eV": null}]}, "structure": {"cell": {"a": 5.311, "c": 10.399}, "sites": [["Zn", "2a", 0, 0, 0], ["Ga", "2b", 0, 0, 0.5], ["Ga", "2c", 0, 0.5, 0.25], ["S", "8g", 0.241, 0.2503, 0.6301]], "relaxed_in": "r²SCAN", "starting_structure": "a calculated one from the Materials Project"}, "ground_state": {"method": "r²SCAN", "program": "our DFT code", "energy_above_hull_meV_per_atom": 0, "magnetic_order": "none"}, "notes_on_the_results": {"notes": ["VASP then ran HSE06 on two of the defect's structures and on the perfect cell, with the atoms held. Those are the states that were stable in r²SCAN or might become so, and the hybrid hasn't tested any other charge. The valence-band top is the perfect cell's highest level, moved by r²SCAN's step from its k-point to the true top, and the gap of 3.5 eV is HSE06's by our DFT code.", "As the Fermi level rises through the gap, the defect's charge goes from 0 to −1. (0/−1) isn't settled: at a charge of 0, the study in r²SCAN, with self-interaction taken out, traps its hole, and the hybrid binds it less than that study does, and by under 0.6 eV if at all, on a structure from that study. It isn't known whether the defect can turn positive.", "Counting from the valence-band top, the study from r²SCAN's energies, in the same gap, has (0/−1) at 0.65 eV. That study's energy at a charge of 0 isn't plain r²SCAN's, whose self-interaction tends to spread a carrier. The trapped hole's energy is taken from its orbital, as calculated in the same structure without that carrier.", "At a charge of −1, it has 4 S at 2.38 to 2.42 Å, where Zn had 4 S at 2.34 Å.", "With self-interaction taken out, the study in r²SCAN traps a hole 0.65 eV from the valence-band top, at a charge of 0. Methods can differ by half an eV or more on such a carrier, even on one structure.", "These further numbers aren't settled. A state at a charge of 0 isn't counted, since a carrier is bound less than in r²SCAN with its self-interaction taken out. If it is counted, then by HSE06's own states, at 0 and −1, (0/−1) lies 0.33 eV above the valence-band top.", "No starting structure put a second hole into the first one's distortion, so a state with two may lie lower than any here, which would deepen its level or add one.", "HSE06 often makes so wide a gap too narrow, by a few tenths of an eV or, in the widest, by over 2 eV, so levels may lie further from one edge or both than is given, and one just inside the true gap may be missed."]}, "run_times": {"this_property": ["Our DFT code, r²SCAN single point (7 atoms, 75 k-points): 6 s on 4 vCPUs (AMD EPYC).", "Our DFT code, HSE06 single point with band energies (7 atoms, 75 k-points, bands at 3 k-points): 35 s on 16 vCPUs (AMD EPYC).", "Our DFT code, r²SCAN single point with band energies (7 atoms, 128 k-points, bands at 4 k-points): 7 s on 4 vCPUs (AMD EPYC).", "Our DFT code, r²SCAN DFPT Γ-point phonons, permittivity and Born charges with their ground state (7 atoms, 5×5×5 k-mesh, further k-points of its own for the field's response): 15 s on 16 vCPUs (AMD EPYC).", "pydefect, finite-size charge corrections, 28 runs: 2 to 4 s each on 4 vCPUs, summing to 76 s.", "Its runs, timed or not, include those on the perfect crystal, and the semilocal search for the defect's structures."]}}